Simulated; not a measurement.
{"formula": "K2ZrI4Cl2", "space_group": "C2/m", "property": "refractive index and optical absorption", "method": {"name": "r²SCAN+rVV10 by independent particles, moved to HSE06's gap, without excitons, local fields, phonons or spin–orbit coupling", "program": "dft", "known_error": "In our tests on 54 crystals with direct gaps over 1.2 eV, it missed the refractive index measured below the gap by 3% on average, while Abbe numbers were about a quarter too high, and absorption near the edge was often only half the measured."}, "notes": ["If p, d or f levels of I form a band edge, spin–orbit coupling mixes them, which can brighten a weak or forbidden transition, though not one that parity forbids, and can shrink the spread between polarisations.", "The onsets share the error of HSE06's gap. In our tests on 150 semiconductors to which it gave 1 to 4 eV, HSE06 missed the measured gap by 0.3 eV on average, and was up to about 1 eV too narrow in ionic ones.", "The remaining notes are on the crystal's structure and ground state.", "The gap of a halide in r²SCAN+rVV10 is typically 25 to 35% too narrow, by our tests."], "caution": "Some of these results are doubtful; see the notes after them.", "values": {"refractive_index_at_long_wavelengths": 2.04, "electronic_permittivity": 4.16, "refractive_index_at_589_nm": 2.18, "refractive_index_at_589_nm_by_polarisation": {"at 29° from a": 2.03, "at 10° from c": 2.24, "along b": 2.26}, "birefringence_at_long_wavelengths": 0.147, "birefringence_at_589_nm": 0.238, "abbe_number": null, "onset_of_direct_absorption_at_1_per_μm_eV": 2.9, "onset_above_band_gap_eV": 0.28, "onset_of_direct_absorption_at_10_per_μm_eV": 3.03, "direct_absorption_at_589_nm_per_μm": 0, "efficiency_of_an_ideal_solar_cell_0.5_μm_thick_by_direct_absorption_percent": 6.3}, "structure": {"cell": {"a": 12.801, "b": 8.094, "c": 8.051, "beta": 129.01}, "sites": [["K", "4i", 0.2501, 0, 0.7927], ["Zr", "2a", 0, 0, 0], ["I", "8j", 0.0366, 0.2507, 0.2858], ["Cl", "4i", 0.2411, 0, 0.1828]], "relaxed_in": "r²SCAN+rVV10", "starting_structure": "a calculated one from the Alexandria database"}, "ground_state": {"method": "r²SCAN+rVV10", "program": "dft", "energy_above_hull_meV_per_atom": 17, "magnetic_order": "none"}, "notes_on_the_results": {"notes": ["Every transition is moved up by 0.60 eV, which makes the least direct gap 2.63 eV, as in HSE06. That is also its band gap, to within 0.02 eV.", "The transition across r²SCAN+rVV10's least direct gap, at Γ, is forbidden or nearly so: its Kane energy 2|p|²/m is under 0.01 eV. The first transition at that point whose mean Kane energy is 1 eV or more lies 0.93 eV higher.", "Some polarisation reaches 1 per μm at 2.82 eV, and at 3.37 eV all of them do, a spread of 0.55 eV. The first polarisation lies along b and the last nearly perpendicular to the bc plane, 90° apart.", "Up to 10 eV, the mean ε₂, smoothed by 0.1 eV, has peaks of 3.3 at 3.2 eV, 3.3 at 3.8 eV, 3.6 at 6.0 eV and 5.1 at 7.9 eV.", "The mean index rises by 0.1581 from 656 to 486 nm, for an Abbe number of 7.5, which doesn't count, since the crystal absorbs at or near those wavelengths.", "Sunlight (AM1.5G) offers 4.8 mA/cm² above the band gap of 2.62 eV, of which a film 500 nm thick on a mirror, with no reflection at its front, absorbs 2.9. With only the radiative loss of a perfect absorber with that gap, a film's efficiency would be 6.3%.", "Spin–orbit coupling, which is left out, narrows the least direct gap by 0.07 eV, and may move the onsets by as much."]}, "run_times": {"this_property": ["HSE06 single point with band energies (9 atoms, 3×3×3 k-mesh, bands at 6 k-points): 11 s on 16 vCPUs (AMD EPYC).", "r²SCAN+rVV10 single point with independent-particle optics (9 atoms, 60 k-points, 117 bands, k·p interpolation between the k-points): 79 s on 4 vCPUs (Intel Xeon).", "r²SCAN+rVV10 single point with independent-particle optics (9 atoms, 60 k-points, 1 k-point for the optics, 24 empty bands): 49 s on 4 vCPUs (Intel Xeon).", "Together these used 11 vCPU-minutes."]}}